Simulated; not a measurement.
{"formula": "Tl", "space_group": "P6_3/mmc", "property": "relaxed structure and ground state", "method": {"name": "MS2", "program": "VASP 6.6.1", "in_general": "The crystal is relaxed with density functional theory in VASP, a plane-wave PAW code, using MS2, a meta-GGA functional, with spin. DFT starts from a learned potential's guess (PET-MAD or PET-OMat) where that lies near the starting structure, and from the starting structure too where the guess goes far. A few collinear magnetic orders are tried wherever a moment survives, and the relaxation keeps the starting symmetry unless such an order lowers it. All this is at 0 K, for perfectly ordered crystals, without zero-point energy, spin–orbit coupling, a Hubbard U or long-range dispersion forces. VASP gives the energies, forces and stresses, and our own optimiser moves the atoms and the cell, with the stress corrected for the finite cutoff. In our tests, runs on one structure settled in states up to 0.17 eV per atom apart, and volumes were up to 8% too small."}, "values": {"volume_Å3_per_atom": 28.48, "density_g_per_cm3": 11.92, "formation_energy_eV_per_atom": 0.0, "band_gap_eV": 0.0, "magnetic_order": "none"}, "structure": {"cell": {"a": 3.459, "c": 5.499}, "sites": [["Tl", "2c", "1/3", "2/3", 0.25]], "relaxed_in": "MS2", "starting_structure": "a measured one from the Crystallography Open Database", "before_relaxation": {"space_group": "P6_3/mmc", "cell": {"a": 3.456, "c": 5.525}, "sites": [["Tl", "2c", "1/3", "2/3", 0.25]]}}, "measured": ["Measured at 297 K: a = 3.456 Å and c = 5.525 Å (Wyckoff, Crystal Structures, volume 1, 1963; COD 9008519). The relaxed volume is 0.3% smaller."], "notes_on_the_results": {"notes": ["Relaxed Tl: space group P6_3/mmc, 2 atoms in the primitive cell, 28.48 Å³ per atom, 11.92 g/cm³", "Neighbours: Tl has 12 Tl (6 at 3.40 and 6 at 3.46 Å) [anticuboctahedron].", "Formation energy: 0.000 eV per atom, from hcp Tl (space group P6_3/mmc).", "Magnetism: no moments survive from a start with parallel spins.", "Band gap (MS2): none, so it is a metal. The density of states at the Fermi level, averaged over about 0.1 eV, is 0.38 per eV per atom."]}, "run_times": {"this_calculation": ["VASP, MS2 single point (2 atoms, 108 k-points, spin-polarised, light settings): 34 s on 4 vCPUs (AMD EPYC).", "The learned potential PET-OMat, finite-difference Hessian to precondition DFT's relaxation, 2 runs (2 atoms): 9 s each on 4 vCPUs (AMD EPYC).", "VASP, MS2 relaxation (2 atoms, 1,008 k-points, 5 steps): 3.2 min on 4 vCPUs (AMD EPYC).", "VASP, MS2 relaxation (2 atoms, 2,250 k-points, 5 steps): 1.9 min on 16 vCPUs (Intel Xeon).", "VASP, MS2 single point with band energies (2 atoms, 847 k-points, bands at 174 k-points): 1.8 min on 4 vCPUs (AMD EPYC).", "Together these used 54 vCPU-minutes."]}}